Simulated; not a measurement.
{"material": "amorphous Ti₀.₆Al₀.₄O₁.₁N₀.₄₇ on Si", "family": "amorphous insulators on silicon, germanium and other cubic channels", "design": {"channel": "Si", "host": "Ti", "guest": "Al", "share": 0.4, "nitrogen": 0.3}, "what": "one periodic stack of amorphous Ti₀.₆Al₀.₄O₁.₁N₀.₄₇ and Si(001), with two interfaces", "formula": "Al20Ti30N28O64Si88", "method": "A stack is periodic, with two abrupt interfaces on Si(001), and has no native oxide, interlayer, hydrogen or fixed charge. The insulator has just enough extra anions to take the electrons of the faces' cut bonds. The insulator was melted and quenched between the faces by the learned potential PET-MAD, with every mass set to 25 u, under restraints that keep the channel whole, its back bonds free of anions, the anions apart and the film unpolarised. Then r²SCAN relaxed it for up to about eight steps at one k-point, with the channel's inner planes held, and lined up the two sides by the potentials at their atoms. The insulator's edges are medians over 6 cells of the glass alone, which PET-MAD quenched and r²SCAN relaxed. They are from PBE0 with 1/ε∞ of exact exchange, in one snapshot of PET-MAD's zero-point and 300 K vibrations. The channel's edges are HSE06's at r²SCAN's lattice, with the valence edge raised as spin–orbit coupling raises r²SCAN's. The code is our DFT code, but for the channel's lattice and spin–orbit shift and the glass's ε∞, which are VASP's.", "check_against_measurements": {"summary": "This method failed its check, against internal photoemission from one group on 12 channels and photoemission from seven groups on silicon. Between channels, a change in the insulator's conduction edge over the channel's valence edge was 0.68 eV off (root mean square), where 0.5 was allowed and predicting no change gives 0.70. A change of insulator was 0.69 eV off for electrons, against 0.64, and 0.87 for holes, against 0.92. Without silica, both were about twice as far off as predicting no change. Against internal photoemission, the conduction edges of insulators other than silica lay 0.5 eV too low on silicon, on average, and 0.5 eV too high on germanium. Barriers for holes were 0.7 eV too high on average, and Al₂O₃'s and HfO₂'s on silicon 0.9 to 2.3 eV too high. Nine of the alloy channels weren't compared, SiGe among them. The channel's gap, which the barrier for electrons subtracts, is unchecked, as are the density, the permittivity and the bonds.", "properties": {}}, "caveats": ["The potential feels no long-range field, and it sets where the ions near the interface end up, and so the interface's dipole. Melting eight pairs again in r²SCAN moved their mean barriers by up to 0.7 eV, and the standard errors leave that out.", "A stack has a gap if r²SCAN gives it over 0.3 eV at its one k-point. The others are averaged in, and the mean is unsound if they are the majority.", "By our own rule, a cell is partly crystallised if its cations' strongest Bragg peak is over half a perfect crystal's. Glassy ones have 0.15 to 0.4 of it, and some lie between.", "The hybrid's gaps of these glasses can miss those of real films by about 2 eV either way. Silica's is 9.9 eV against a measured 8.9 (Afanas'ev and Stesmans, 2000)."], "against_photoemission": "This very pair wasn't compared. In the check's TiO₂ on Si, the barrier for holes is 1.13 eV above one group's measured value. Nitrogen moves the valence edge, and this design may miss by another amount.", "this_stack": {"electron_barrier_ev": null, "hole_barrier_ev": null, "r2scan_gap_at_one_k_point_ev": 0.151}, "mean_of_all_stacks": {"electron_barrier_ev": null, "hole_barrier_ev": null, "percent_with_a_gap": 10.0}, "partly_crystallised": false, "strongest_bragg_peak_of_the_cations": 0.25, "mean_atom_of_the_channel_faces": {"bonds_to_insulator_anions": 2.0, "bonds_to_insulator_cations": 0.125, "bonds_along_the_face": 0.0, "share_with_under_four_bonds": 0.0}, "largest_force_left_ev_angstrom": 0.077, "quench_ps": 13.8, "structure_from_learned_potential": {"lattice_angstrom": [[10.88, 0.0, 0.0], [0.0, 10.88, 0.0], [0.0, 0.0, 30.888]], "sites_fractional": [["Si", 0.981, 0.9685, 0.4389], ["Si", 0.2582, 0.2566, 0.44], ["Si", 0.9585, 0.4521, 0.4455], ["Si", 0.2559, 0.763, 0.439], ["Si", 0.5434, 0.0545, 0.4511], ["Si", 0.7454, 0.2548, 0.4364], ["Si", 0.4677, 0.47, 0.4434], ["Si", 0.7688, 0.7708, 0.4377], ["Si", 0.1137, 0.3663, 0.3982], ["Si", 0.3828, 0.1225, 0.3999], ["Si", 0.1241, 0.8717, 0.3932], ["Si", 0.372, 0.6208, 0.3984], ["Si", 0.6155, 0.3776, 0.3952], ["Si", 0.8737, 0.121, 0.3973], ["Si", 0.6222, 0.8893, 0.4009], ["Si", 0.8722, 0.6141, 0.3993], ["Si", 0.9968, 0.2448, 0.3522], ["Si", 0.2541, 0.0015, 0.3534], ["Si", 0.9963, 0.7421, 0.3528], ["Si", 0.2439, 0.497, 0.3543], ["Si", 0.4967, 0.2475, 0.3521], ["Si", 0.7483, 0.9988, 0.3526], ["Si", 0.4995, 0.7526, 0.3557], ["Si", 0.7461, 0.4996, 0.3526], ["Si", 0.125, 0.125, 0.3082], ["Si", 0.375, 0.375, 0.3082], ["Si", 0.125, 0.625, 0.3082], ["Si", 0.375, 0.875, 0.3082], ["Si", 0.625, 0.125, 0.3082], ["Si", 0.875, 0.375, 0.3082], ["Si", 0.625, 0.625, 0.3082], ["Si", 0.875, 0.875, 0.3082], ["Si", 0.0, 0.0, 0.2642], ["Si", 0.25, 0.25, 0.2642], ["Si", 0.0, 0.5, 0.2642], ["Si", 0.25, 0.75, 0.2642], ["Si", 0.5, 0.0, 0.2642], ["Si", 0.75, 0.25, 0.2642], ["Si", 0.5, 0.5, 0.2642], ["Si", 0.75, 0.75, 0.2642], ["Si", 0.125, 0.375, 0.2201], ["Si", 0.375, 0.125, 0.2201], ["Si", 0.125, 0.875, 0.2201], ["Si", 0.375, 0.625, 0.2201], ["Si", 0.625, 0.375, 0.2201], ["Si", 0.875, 0.125, 0.2201], ["Si", 0.625, 0.875, 0.2201], ["Si", 0.875, 0.625, 0.2201], ["Si", 0.0, 0.25, 0.1761], ["Si", 0.25, 0.0, 0.1761], ["Si", 0.0, 0.75, 0.1761], ["Si", 0.25, 0.5, 0.1761], ["Si", 0.5, 0.25, 0.1761], ["Si", 0.75, 0.0, 0.1761], ["Si", 0.5, 0.75, 0.1761], ["Si", 0.75, 0.5, 0.1761], ["Si", 0.125, 0.125, 0.1321], ["Si", 0.375, 0.375, 0.1321], ["Si", 0.125, 0.625, 0.1321], ["Si", 0.375, 0.875, 0.1321], ["Si", 0.625, 0.125, 0.1321], ["Si", 0.875, 0.375, 0.1321], ["Si", 0.625, 0.625, 0.1321], ["Si", 0.875, 0.875, 0.1321], ["Si", 0.002, 0.0033, 0.0882], ["Si", 0.2514, 0.2496, 0.0863], ["Si", 0.0007, 0.5068, 0.0862], ["Si", 0.2435, 0.7549, 0.0864], ["Si", 0.5006, 0.9967, 0.0895], ["Si", 0.7478, 0.2542, 0.0896], ["Si", 0.4998, 0.4995, 0.0868], ["Si", 0.7512, 0.748, 0.0874], ["Si", 0.1273, 0.3794, 0.0427], ["Si", 0.3831, 0.121, 0.0446], ["Si", 0.1204, 0.8861, 0.0398], ["Si", 0.3738, 0.6291, 0.0447], ["Si", 0.6251, 0.3712, 0.0427], ["Si", 0.881, 0.1375, 0.0474], ["Si", 0.6212, 0.8701, 0.045], ["Si", 0.8848, 0.6444, 0.0394], ["Si", 0.9837, 0.2755, 0.9985], ["Si", 0.2797, 0.9815, 0.9986], ["Si", 0.9622, 0.8223, 0.9899], ["Si", 0.2416, 0.5177, 0.0], ["Si", 0.5326, 0.2112, 0.999], ["Si", 0.7455, 0.0134, 0.0102], ["Si", 0.4769, 0.7666, 0.9985], ["Si", 0.7788, 0.482, 0.0059], ["N", 0.5936, 0.2809, 0.8834], ["O", 0.145, 0.0196, 0.7262], ["Ti", 0.2919, 0.6143, 0.8524], ["N", 0.2629, 0.4626, 0.5478], ["O", 0.952, 0.7506, 0.6618], ["O", 0.499, 0.0157, 0.5008], ["Al", 0.2321, 0.9389, 0.6869], ["Al", 0.4765, 0.3591, 0.8322], ["Ti", 0.8125, 0.4308, 0.5827], ["O", 0.5034, 0.0489, 0.9055], ["N", 0.8974, 0.5744, 0.818], ["O", 0.5145, 0.2409, 0.6596], ["N", 0.6239, 0.5861, 0.5663], ["Ti", 0.5394, 0.6636, 0.6121], ["O", 0.1639, 0.5486, 0.6424], ["O", 0.8759, 0.3782, 0.9889], ["O", 0.5525, 0.7393, 0.7296], ["Al", 0.3313, 0.8787, 0.8089], ["O", 0.6464, 0.1111, 0.9874], ["Al", 0.9135, 0.2347, 0.7312], ["N", 0.7689, 0.2294, 0.6993], ["N", 0.8595, 0.303, 0.866], ["Al", 0.6485, 0.1077, 0.8826], ["O", 0.878, 0.0825, 0.6281], ["N", 0.0109, 0.8176, 0.9366], ["Ti", 0.5892, 0.3948, 0.6592], ["N", 0.2397, 0.9344, 0.5379], ["O", 0.6218, 0.3967, 0.8077], ["Ti", 0.5548, 0.4277, 0.5474], ["O", 0.9285, 0.3235, 0.5926], ["Ti", 0.4374, 0.2358, 0.6068], ["O", 0.0138, 0.0651, 0.8857], ["N", 0.1661, 0.5163, 0.8911], ["O", 0.7876, 0.0712, 0.9095], ["O", 0.4491, 0.2729, 0.5434], ["O", 0.3243, 0.937, 0.8616], ["Al", 0.2887, 0.4142, 0.9089], ["N", 0.5641, 0.4451, 0.7211], ["Al", 0.9068, 0.1844, 0.9052], ["N", 0.2473, 0.0377, 0.9465], ["Ti", 0.04, 0.4971, 0.8493], ["N", 0.2723, 0.2546, 0.8884], ["Ti", 0.293, 0.4687, 0.6065], ["O", 0.8488, 0.3519, 0.4578], ["Al", 0.179, 0.2392, 0.6697], ["O", 0.4025, 0.4749, 0.8687], ["Ti", 0.5155, 0.9838, 0.6309], ["N", 0.6962, 0.3314, 0.5464], ["O", 0.9139, 0.8708, 0.7531], ["Ti", 0.0906, 0.0134, 0.7782], ["Al", 0.671, 0.1085, 0.7159], ["O", 0.1919, 0.0816, 0.6536], ["N", 0.1028, 0.6831, 0.5628], ["N", 0.3549, 0.3714, 0.4583], ["O", 0.6183, 0.5956, 0.6575], ["O", 0.2628, 0.73, 0.8973], ["Ti", 0.1054, 0.8233, 0.5259], ["O", 0.8754, 0.5914, 0.5895], ["O", 0.5578, 0.8324, 0.6143], ["Al", 0.6341, 0.6088, 0.7147], ["Al", 0.3151, 0.3278, 0.5145], ["O", 0.7249, 0.5411, 0.9616], ["Al", 0.8993, 0.5317, 0.7614], ["O", 0.5267, 0.7054, 0.9529], ["N", 0.5278, 0.5155, 0.4923], ["N", 0.2147, 0.2078, 0.4914], ["Al", 0.2449, 0.2573, 0.8252], ["O", 0.0845, 0.3358, 0.8243], ["O", 0.8805, 0.8634, 0.4519], ["Ti", 0.6662, 0.6549, 0.9264], ["Ti", 0.6464, 0.1646, 0.5346], ["O", 0.7933, 0.6255, 0.7292], ["Ti", 0.1163, 0.6724, 0.9235], ["Al", 0.9231, 0.7384, 0.7178], ["Ti", 0.2471, 0.6673, 0.6679], ["O", 0.3551, 0.8638, 0.4562], ["N", 0.8692, 0.8627, 0.8442], ["N", 0.8583, 0.3647, 0.7666], ["Al", 0.9322, 0.2718, 0.8129], ["O", 0.1497, 0.5855, 0.8139], ["N", 0.0233, 0.2215, 0.9485], ["Ti", 0.5232, 0.9001, 0.7272], ["O", 0.042, 0.9872, 0.4881], ["Al", 0.4392, 0.2032, 0.9021], ["Ti", 0.9167, 0.0354, 0.5757], ["Ti", 0.8786, 0.2471, 0.6482], ["Ti", 0.3657, 0.9372, 0.9169], ["Ti", 0.1463, 0.1423, 0.9153], ["O", 0.2674, 0.2987, 0.6219], ["N", 0.0156, 0.2624, 0.6839], ["O", 0.7112, 0.7246, 0.483], ["O", 0.295, 0.5718, 0.7211], ["Ti", 0.8444, 0.6798, 0.8586], ["O", 0.611, 0.0048, 0.6786], ["O", 0.3425, 0.3776, 0.7935], ["N", 0.1704, 0.7137, 0.4835], ["O", 0.2045, 0.8525, 0.6341], ["O", 0.8477, 0.9268, 0.9824], ["N", 0.6485, 0.167, 0.469], ["Ti", 0.5822, 0.6671, 0.5141], ["O", 0.9522, 0.8652, 0.5704], ["O", 0.1685, 0.8596, 0.7925], ["Al", 0.6774, 0.3384, 0.7542], ["O", 0.9626, 0.6134, 0.8943], ["O", 0.6894, 0.9736, 0.7505], ["Ti", 0.8207, 0.9664, 0.7904], ["N", 0.3798, 0.873, 0.9781], ["O", 0.1884, 0.1192, 0.8052], ["O", 0.3718, 0.6368, 0.6287], ["N", 0.9258, 0.1169, 0.7815], ["O", 0.7478, 0.3897, 0.6364], ["O", 0.6946, 0.572, 0.8743], ["O", 0.3705, 0.0583, 0.6032], ["O", 0.1453, 0.6194, 0.9783], ["O", 0.4585, 0.2477, 0.9564], ["Ti", 0.199, 0.6968, 0.7676], ["O", 0.2839, 0.3137, 0.7073], ["Ti", 0.8927, 0.9152, 0.901], ["Al", 0.3895, 0.8965, 0.5104], ["O", 0.0828, 0.0879, 0.5692], ["O", 0.6626, 0.0551, 0.8295], ["Ti", 0.7093, 0.3906, 0.8623], ["O", 0.3989, 0.9341, 0.6814], ["N", 0.4437, 0.9608, 0.7757], ["O", 0.0251, 0.6288, 0.7421], ["O", 0.0155, 0.4929, 0.4922], ["O", 0.2097, 0.7854, 0.7121], ["O", 0.4323, 0.1968, 0.8302], ["Ti", 0.2152, 0.9938, 0.602], ["Al", 0.1537, 0.0758, 0.5159], ["N", 0.3414, 0.7061, 0.804], ["N", 0.4748, 0.421, 0.6099], ["O", 0.5887, 0.1949, 0.7566], ["Al", 0.5283, 0.0935, 0.7981], ["O", 0.5805, 0.1121, 0.5917], ["O", 0.7645, 0.7814, 0.9146], ["Ti", 0.3689, 0.4236, 0.7354], ["Ti", 0.9707, 0.7162, 0.6042], ["Ti", 0.1442, 0.5718, 0.5198], ["O", 0.7927, 0.0843, 0.5411], ["O", 0.3157, 0.4485, 0.9623], ["O", 0.4633, 0.7693, 0.533]]}, "structure_after_r2scan": {"lattice_angstrom": [[10.88, 0.0, 0.0], [0.0, 10.88, 0.0], [0.0, 0.0, 30.888]], "sites_fractional": [["Si", 0.9797, 0.9664, 0.4382], ["Si", 0.2558, 0.2563, 0.4389], ["Si", 0.9579, 0.4522, 0.444], ["Si", 0.2564, 0.7634, 0.4382], ["Si", 0.5431, 0.0529, 0.4493], ["Si", 0.7469, 0.2541, 0.4353], ["Si", 0.4657, 0.4687, 0.4421], ["Si", 0.7679, 0.7693, 0.4372], ["Si", 0.1124, 0.3661, 0.3976], ["Si", 0.3819, 0.1226, 0.3999], ["Si", 0.1235, 0.8716, 0.3928], ["Si", 0.3718, 0.6207, 0.3981], ["Si", 0.6147, 0.3767, 0.3949], ["Si", 0.8751, 0.1198, 0.397], ["Si", 0.6224, 0.8885, 0.4006], ["Si", 0.8711, 0.6139, 0.399], ["Si", 0.9964, 0.2444, 0.3515], ["Si", 0.2542, 0.0014, 0.353], ["Si", 0.9957, 0.7414, 0.3525], ["Si", 0.2435, 0.4966, 0.3539], ["Si", 0.4964, 0.2467, 0.3517], ["Si", 0.7485, 0.9985, 0.3523], ["Si", 0.4994, 0.7528, 0.3551], ["Si", 0.7456, 0.4988, 0.3522], ["Si", 0.125, 0.125, 0.3082], ["Si", 0.375, 0.375, 0.3082], ["Si", 0.125, 0.625, 0.3082], ["Si", 0.375, 0.875, 0.3082], ["Si", 0.625, 0.125, 0.3082], ["Si", 0.875, 0.375, 0.3082], ["Si", 0.625, 0.625, 0.3082], ["Si", 0.875, 0.875, 0.3082], ["Si", 0.0, 0.0, 0.2642], ["Si", 0.25, 0.25, 0.2642], ["Si", 0.0, 0.5, 0.2642], ["Si", 0.25, 0.75, 0.2642], ["Si", 0.5, 0.0, 0.2642], ["Si", 0.75, 0.25, 0.2642], ["Si", 0.5, 0.5, 0.2642], ["Si", 0.75, 0.75, 0.2642], ["Si", 0.125, 0.375, 0.2201], ["Si", 0.375, 0.125, 0.2201], ["Si", 0.125, 0.875, 0.2201], ["Si", 0.375, 0.625, 0.2201], ["Si", 0.625, 0.375, 0.2201], ["Si", 0.875, 0.125, 0.2201], ["Si", 0.625, 0.875, 0.2201], ["Si", 0.875, 0.625, 0.2201], ["Si", 0.0, 0.25, 0.1761], ["Si", 0.25, 0.0, 0.1761], ["Si", 0.0, 0.75, 0.1761], ["Si", 0.25, 0.5, 0.1761], ["Si", 0.5, 0.25, 0.1761], ["Si", 0.75, 0.0, 0.1761], ["Si", 0.5, 0.75, 0.1761], ["Si", 0.75, 0.5, 0.1761], ["Si", 0.125, 0.125, 0.1321], ["Si", 0.375, 0.375, 0.1321], ["Si", 0.125, 0.625, 0.1321], ["Si", 0.375, 0.875, 0.1321], ["Si", 0.625, 0.125, 0.1321], ["Si", 0.875, 0.375, 0.1321], ["Si", 0.625, 0.625, 0.1321], ["Si", 0.875, 0.875, 0.1321], ["Si", 0.0036, 0.0023, 0.0878], ["Si", 0.2517, 0.2498, 0.0865], ["Si", 0.0014, 0.5063, 0.0859], ["Si", 0.2446, 0.7534, 0.0858], ["Si", 0.501, 0.9954, 0.0893], ["Si", 0.7504, 0.2524, 0.0899], ["Si", 0.5001, 0.4996, 0.0868], ["Si", 0.7518, 0.7468, 0.0875], ["Si", 0.1275, 0.3781, 0.042], ["Si", 0.3835, 0.1218, 0.0447], ["Si", 0.1206, 0.8843, 0.0384], ["Si", 0.3747, 0.6279, 0.0432], ["Si", 0.6286, 0.372, 0.0438], ["Si", 0.8831, 0.1361, 0.0469], ["Si", 0.6222, 0.868, 0.0446], ["Si", 0.8844, 0.6432, 0.0389], ["Si", 0.9831, 0.2748, 0.9977], ["Si", 0.2808, 0.9828, 0.9988], ["Si", 0.9606, 0.8185, 0.9892], ["Si", 0.2415, 0.5158, 0.999], ["Si", 0.5392, 0.2116, 0.0019], ["Si", 0.7473, 0.0113, 0.0105], ["Si", 0.4787, 0.7665, 0.9973], ["Si", 0.7804, 0.4807, 0.0057], ["N", 0.5922, 0.2808, 0.8805], ["O", 0.1677, 0.02, 0.7284], ["Ti", 0.2838, 0.6023, 0.8494], ["N", 0.2639, 0.4606, 0.5473], ["O", 0.9549, 0.7368, 0.6579], ["O", 0.5018, 0.0157, 0.5001], ["Al", 0.2366, 0.9322, 0.6864], ["Al", 0.4775, 0.3547, 0.8301], ["Ti", 0.8097, 0.4178, 0.5802], ["O", 0.5059, 0.0565, 0.9066], ["N", 0.8937, 0.5668, 0.815], ["O", 0.5198, 0.2311, 0.6562], ["N", 0.6185, 0.5818, 0.5655], ["Ti", 0.537, 0.6606, 0.6111], ["O", 0.1633, 0.5375, 0.6408], ["O", 0.8759, 0.3775, 0.9864], ["O", 0.5544, 0.7301, 0.7277], ["Al", 0.3383, 0.8637, 0.8087], ["O", 0.6489, 0.1102, 0.9878], ["Al", 0.9186, 0.2238, 0.7294], ["N", 0.7733, 0.2206, 0.6983], ["N", 0.8616, 0.2971, 0.8638], ["Al", 0.6488, 0.1068, 0.8807], ["O", 0.8746, 0.0737, 0.6265], ["N", 0.0049, 0.8098, 0.9351], ["Ti", 0.5879, 0.3877, 0.6561], ["N", 0.2388, 0.9321, 0.5367], ["O", 0.6234, 0.3889, 0.8046], ["Ti", 0.55, 0.4247, 0.5456], ["O", 0.9246, 0.3082, 0.5901], ["Ti", 0.4378, 0.2272, 0.6043], ["O", 0.0145, 0.0605, 0.8853], ["N", 0.1577, 0.5012, 0.8895], ["O", 0.787, 0.0678, 0.9077], ["O", 0.4475, 0.2683, 0.5412], ["O", 0.3474, 0.9141, 0.8624], ["Al", 0.2873, 0.4101, 0.9077], ["N", 0.5639, 0.4354, 0.7185], ["Al", 0.907, 0.1793, 0.9045], ["N", 0.2476, 0.0374, 0.9459], ["Ti", 0.0375, 0.4851, 0.8471], ["N", 0.2807, 0.2491, 0.8885], ["Ti", 0.2916, 0.46, 0.6056], ["O", 0.8481, 0.3524, 0.4569], ["Al", 0.1816, 0.2298, 0.6675], ["O", 0.3993, 0.4689, 0.8667], ["Ti", 0.5169, 0.9784, 0.6299], ["N", 0.691, 0.3272, 0.5449], ["O", 0.9185, 0.856, 0.7495], ["Ti", 0.1026, 0.0044, 0.7789], ["Al", 0.6779, 0.097, 0.7146], ["O", 0.1893, 0.0704, 0.6529], ["N", 0.0995, 0.6808, 0.5615], ["N", 0.3502, 0.373, 0.4573], ["O", 0.6175, 0.5882, 0.6553], ["O", 0.2456, 0.7168, 0.8915], ["Ti", 0.1024, 0.8224, 0.524], ["O", 0.8709, 0.5803, 0.5842], ["O", 0.5616, 0.8275, 0.6131], ["Al", 0.6344, 0.5993, 0.7123], ["Al", 0.3126, 0.3258, 0.5131], ["O", 0.721, 0.5419, 0.9621], ["Al", 0.9008, 0.5197, 0.7586], ["O", 0.5252, 0.7069, 0.9505], ["N", 0.525, 0.5138, 0.4917], ["N", 0.2126, 0.2064, 0.4903], ["Al", 0.2555, 0.2465, 0.8249], ["O", 0.0887, 0.3244, 0.823], ["O", 0.8795, 0.8617, 0.452], ["Ti", 0.6636, 0.6501, 0.9248], ["Ti", 0.6418, 0.1578, 0.5315], ["O", 0.7947, 0.6128, 0.7257], ["Ti", 0.108, 0.6623, 0.9213], ["Al", 0.9257, 0.7234, 0.714], ["Ti", 0.2416, 0.6625, 0.6649], ["O", 0.3567, 0.8622, 0.456], ["N", 0.8729, 0.8567, 0.8417], ["N", 0.8619, 0.3522, 0.7652], ["Al", 0.9369, 0.2589, 0.8113], ["O", 0.1457, 0.5761, 0.811], ["N", 0.0248, 0.219, 0.9475], ["Ti", 0.5265, 0.8913, 0.7258], ["O", 0.0412, 0.9849, 0.4874], ["Al", 0.4455, 0.2102, 0.907], ["Ti", 0.9138, 0.0314, 0.5735], ["Ti", 0.8797, 0.2377, 0.6465], ["Ti", 0.3742, 0.9428, 0.918], ["Ti", 0.1469, 0.1399, 0.9141], ["O", 0.2674, 0.2874, 0.6194], ["N", 0.0178, 0.2526, 0.6815], ["O", 0.7105, 0.7209, 0.4826], ["O", 0.2938, 0.5664, 0.7185], ["Ti", 0.8429, 0.6709, 0.8559], ["O", 0.6143, 0.9967, 0.6773], ["O", 0.3423, 0.3784, 0.7908], ["N", 0.1693, 0.7127, 0.4827], ["O", 0.2103, 0.8428, 0.6329], ["O", 0.8463, 0.9238, 0.9811], ["N", 0.6484, 0.1652, 0.467], ["Ti", 0.5799, 0.6651, 0.5134], ["O", 0.9457, 0.8604, 0.5676], ["O", 0.1751, 0.8496, 0.7923], ["Al", 0.6801, 0.3266, 0.751], ["O", 0.9574, 0.6029, 0.8917], ["O", 0.6954, 0.9621, 0.749], ["Ti", 0.8306, 0.9522, 0.7869], ["N", 0.3835, 0.8768, 0.9776], ["O", 0.1923, 0.1051, 0.8105], ["O", 0.3697, 0.63, 0.6277], ["N", 0.9343, 0.1046, 0.7792], ["O", 0.7487, 0.3813, 0.6352], ["O", 0.6954, 0.5619, 0.8732], ["O", 0.3686, 0.0505, 0.6027], ["O", 0.1435, 0.6143, 0.976], ["O", 0.4686, 0.2562, 0.9594], ["Ti", 0.2014, 0.6838, 0.7648], ["O", 0.2874, 0.3076, 0.7045], ["Ti", 0.891, 0.9093, 0.8993], ["Al", 0.391, 0.8964, 0.5099], ["O", 0.0806, 0.0822, 0.5686], ["O", 0.6577, 0.0524, 0.8283], ["Ti", 0.7119, 0.385, 0.8587], ["O", 0.4025, 0.9257, 0.6803], ["N", 0.4469, 0.9495, 0.7742], ["O", 0.0265, 0.6146, 0.7386], ["O", 0.0166, 0.4916, 0.4911], ["O", 0.2061, 0.7793, 0.7105], ["O", 0.4282, 0.1958, 0.8234], ["Ti", 0.214, 0.9838, 0.6005], ["Al", 0.1517, 0.0747, 0.5154], ["N", 0.3426, 0.6911, 0.8007], ["N", 0.4724, 0.413, 0.6085], ["O", 0.5928, 0.1831, 0.7539], ["Al", 0.5269, 0.0877, 0.796], ["O", 0.5773, 0.1015, 0.5888], ["O", 0.7613, 0.7759, 0.9103], ["Ti", 0.3704, 0.4189, 0.7332], ["Ti", 0.9614, 0.7087, 0.5996], ["Ti", 0.1445, 0.5698, 0.5185], ["O", 0.7926, 0.0828, 0.5384], ["O", 0.3146, 0.448, 0.9606], ["O", 0.4612, 0.7671, 0.5328]]}, "definitions": "The barrier for holes is the channel's valence edge less the insulator's, and that for electrons is the insulator's conduction edge less the channel's. By our own rule, the glass's valence edge passes over one filled level for every 20 anions, which in oxides usually puts it 0.2 to 0.7 eV under the highest, and with nitrogen can put it further. Its conduction edge passes over up to as many empty levels that are spread over fewer than ten atoms.", "notes_on_the_results": {"why_null": "Most of this design's stacks have no gap, so charge can cross their interfaces and pin the line-up. The mean barriers are left null, as are those of each stack with no gap."}, "run_times": ["r²SCAN and HSE06 on the channel's crystal in our DFT code (8 atoms): 26 s on 16 vCPUs (Intel Xeon).", "melt, quench and vibrations of the glass with PET-MAD, 6 runs (115 atoms): 2,040 to 2,178 s each on 4 vCPUs (AMD EPYC).", "r²SCAN relaxation of the glass in our DFT code, 6 runs (115 atoms): 214 to 501 s each on 16 vCPUs (AMD EPYC, Intel Xeon).", "levels of the glass in our DFT code, once with HSE06 and twice with dielectric-dependent PBE0, 6 runs (115 atoms): 278 to 1,029 s each on 16 vCPUs (AMD EPYC, Intel Xeon).", "melt and quench of the insulator on the channel with PET-MAD, 10 runs (230 atoms): 605 to 1,536 s each on 16 vCPUs (AMD EPYC, Intel Xeon).", "r²SCAN relaxation of the stack in our DFT code, 10 runs (230 atoms): 121 to 441 s each on 16 vCPUs (AMD EPYC, Intel Xeon)."]}